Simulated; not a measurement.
{"formula": "LiBeN", "space_group": "P2_1/c", "property": "Seebeck coefficient against doping and temperature", "of": {"carriers": "holes"}, "method": {"name": "Boltzmann equation at a constant relaxation time, on r²SCAN's bands with spin–orbit coupling", "program": "The DFT code and BoltzTraP2 26.3.1", "known_error": "In our only tests with gaps over 1 eV in r²SCAN, on three oxides and TiCoSb, whose gaps reach 2.2 eV, it fell short of all 14 measured coefficients, typically by a third."}, "notes": ["BoltzTraP2 interpolated the bands from 321 k-points that symmetry leaves distinct, and misses further points near the edges by about 1 meV.", "Each mass is that of one parabolic band with as many holes and the same conductivity or Seebeck coefficient.", "The values without an axis are for grains of all orientations side by side. In so low a symmetry the axes are the conductivity's principal ones, which are found anew at each doping and temperature.", "While one sign of carrier conducts, the coefficient depends on how the relaxation time changes with energy, and not on its length. The second set of values has scattering in proportion to the density of states, which in doped crystals missed measurements by more, nearly always falling short, and sometimes had the wrong sign.", "Doping only moves the Fermi level in the static crystal's bands, which is crude at 10²¹ per cm³. Phonon drag and polarons are left out, and whether the crystal can be so doped or so heated isn't calculated.", "The remaining notes are on the crystal's structure and ground state.", "The gap in r²SCAN is typically 20 to 30% too narrow, by our tests."], "caution": "Some of these results are doubtful; see the notes after them.", "structure": {"cell": {"a": 4.518, "b": 4.722, "c": 5.777, "beta": 125.09}, "sites": [["Li", "4e", 0.1763, 0.042, 0.4119], ["Be", "4e", 0.4189, 0.6073, 0.6071], ["N", "4e", 0.3482, 0.6958, 0.3001]], "relaxed_in": "r²SCAN", "starting_structure": "a measured one from the Crystallography Open Database"}, "values": {"net_doping_per_cm3": [1e+18, 1e+19, 1e+20, 1e+21], "seebeck_coefficient_microvolt_per_K": {"300 K": [663, 464, 267, 86], "600 K": [736, 537, 340, 152], "900 K": [789, 591, 393, 204]}, "seebeck_coefficient_with_scattering_by_density_of_states_microvolt_per_K": {"300 K": [644, 445, 247, 59], "600 K": [696, 498, 299, 100], "900 K": [732, 534, 335, 138]}, "seebeck_coefficient_by_axis_microvolt_per_K": {"best conducting": {"300 K": [656, 458, 260, 83], "600 K": [729, 531, 334, 148], "900 K": [782, 584, 387, 198]}, "second": {"300 K": [665, 466, 291, 99], "600 K": [754, 556, 358, 163], "900 K": [806, 608, 410, 219]}, "third": {"300 K": [688, 490, 267, 83], "600 K": [737, 539, 341, 153], "900 K": [792, 594, 396, 206]}}, "conductivity_over_relaxation_time_1e18_per_ohm_m_s": {"300 K": [0.012, 0.12, 1.2, 13], "600 K": [0.012, 0.12, 1.2, 12], "900 K": [0.011, 0.11, 1.1, 9.9]}, "conductivity_over_relaxation_time_by_axis_1e18_per_ohm_m_s": {"best conducting": {"300 K": [0.025, 0.25, 2.5, 25], "600 K": [0.023, 0.23, 2.3, 22], "900 K": [0.02, 0.2, 2.0, 18]}, "second": {"300 K": [0.0062, 0.062, 0.64, 8.3], "600 K": [0.0073, 0.073, 0.73, 7.7], "900 K": [0.0069, 0.069, 0.69, 6.7]}, "third": {"300 K": [0.0061, 0.061, 0.63, 6.3], "600 K": [0.0062, 0.062, 0.62, 5.8], "900 K": [0.0055, 0.055, 0.54, 5.0]}}, "fermi_level_below_the_valence_band_top_eV": {"300 K": [-0.14, -0.08, -0.02, 0.09], "600 K": [-0.33, -0.21, -0.08, 0.07], "900 K": [-0.54, -0.36, -0.18, 0.02]}, "conductivity_mass_in_electron_masses": {"300 K": [2.3, 2.3, 2.3, 2.2], "600 K": [2.3, 2.3, 2.3, 2.4], "900 K": [2.6, 2.6, 2.7, 2.8]}, "seebeck_mass_in_electron_masses": {"300 K": [3.7, 3.7, 3.6, 3.0], "600 K": [3.3, 3.3, 3.2, 3.1], "900 K": [3.3, 3.3, 3.3, 3.3]}, "highest_power_factor_over_relaxation_time_1e10_W_per_m_K2_s": {"300 K": 12, "600 K": 27, "900 K": 41}, "doping_at_that_power_factor_per_cm3": {"300 K": 4e+20, "600 K": 1e+21, "900 K": 1e+21}, "seebeck_coefficient_at_that_power_factor_microvolt_per_K": {"300 K": 154, "600 K": 155, "900 K": 204}, "gap_of_these_bands_eV": 3.25}, "ground_state": {"method": "r²SCAN", "program": "dft", "energy_above_hull_meV_per_atom": 0, "magnetic_order": "none"}, "notes_on_the_results": {"notes": ["The bands have a gap of 3.25 eV, against a gap of 3.25 eV without spin–orbit coupling.", "Within 0.3 eV of their top, the valence bands have maxima at the zone-boundary point k = (0.5, 0, 0) (one valley). Here k is in the reciprocal axes of the conventional cell. Valleys with a barrier of under 15 meV between them count as one.", "The highest power factor is sought among the dopings of 10¹⁷ to 10²¹ per cm³ that give the coefficient the carriers' own sign, and leave the Fermi level within 0.5 eV of the gap. At 900 K it is still rising at one of those limits.", "The remaining notes are on the crystal's structure and ground state.", "Only estimates put some other structures of this formula higher, so one may still be lower. They rest partly on a stored DFT result in the DFT code's r²SCAN+rVV10, shifted by a fit to the scale of the DFT code's r²SCAN, and partly on structures that a learned potential relaxed, and DFT didn't."]}, "run_times": {"this_property": ["r²SCAN+SOC single point with band energies, 3 runs (12 atoms, 90 k-points): from 6 s (bands at 50 k-points) to 9 s (bands at 191 k-points) on 16 vCPUs (AMD EPYC), summing to 23 s.", "BoltzTraP2, band interpolation and Boltzmann transport (12 atoms, 8 bands, 321 irreducible k-points): 8 s on 4 vCPUs (AMD EPYC).", "BoltzTraP2, band interpolation and search for valleys (12 atoms, 8 bands, 321 irreducible k-points): 4 s on 4 vCPUs (AMD EPYC).", "Together these used 6.9 vCPU-minutes."]}}